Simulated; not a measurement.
{"material": "amorphous SiO₂/largely crystalline HfO₂ with an oxide layer of 75% Sn and 25% Na", "family": "dipole layers between amorphous silica and largely crystalline hafnia", "design": {"dopant": "Na", "codopant": "Sn", "share": 75}, "added_cations_1e14_per_cm2": {"Na": 1.81, "Sn": 5.44}, "method": "Learned potentials made this structure. NEP89 quenched the two films, and PET-MAD relaxed them, and then, with every mass set to 25 u, melted the middle of the stack at 5000 K, held it at 3200 K for 4.5 ps, cooled it to 1400 K in 9 ps and then to 100 K, and relaxed it. r²SCAN at 500 eV (PAW, Γ point, dipole correction) then relaxed it for up to 12 steps, towards 0.12 eV/Å. Atoms tagged 0 stayed where the potentials put them, and those tagged 2 moved as one body. The undoped stacks' and crystalline oxides' values were calculated beforehand in the DFT code, with the same PAW files. A threshold shift is the vacuum step of a blank, which is the same stack with a layer of HfO₂, less this stack's.", "check_against_measurements": "This method missed its check: for six elements, differences between mean shifts were 0.32 V off, where 0.25 was allowed and predicting no change gives 0.44. That supports a large change's direction, and not its size. The other quantities are unchecked. No measured shift was compared for Na. No measured shift was compared for Sn.", "limits": "There is no silicon channel, gate metal or fixed charge, and the layer was put at the interface by hand. The potentials have no explicit long-range electrostatics. PET-MAD's energies favour large dipoles more than r²SCAN's do, so it probably exaggerates differences between layers. The slab's free faces can set its gap. The melt's height is fixed by an assumed volume for each oxide, which the added thickness mostly repeats.", "note": "This is one small glass. Its step scatters from glass to glass by 0.6 to 1.2 V, depending on the layer, so only the mean of many is a prediction. A state's shares are as the DFT code divides it among the atoms, and another division would give other shares.", "zero_of_the_shifts": "The blank only adds HfO₂ to HfO₂, which should shift nothing, yet its vacuum step lies 0.26 ± 0.05 V from that of the stack with no layer, for an unknown cause. So the zero of these shifts is unsure by about that much, and those from the blank were mostly more negative than the measured ones.", "threshold_shift_of_all_cells_V": {"mean": -0.454, "standard_error": 0.077, "cells": 123, "mean_from_the_stack_with_no_layer": -0.196}, "r2SCAN": {"vacuum_step_hafnia_less_silica_eV": -0.814, "slab_gap_eV": 3.3, "highest_filled_state_shares": {"Si": 0.0, "O": 0.95, "Hf": 0.05, "Sn": 0.0, "Na": 0.0}, "lowest_empty_state_shares": {"Si": 0.02, "O": 0.59, "Hf": 0.11, "Sn": 0.27, "Na": 0.01}, "threshold_shift_V": -0.73, "largest_force_left_eV_per_angstrom": 0.1, "dopants": {"Na": {"effective_coordination_number": 3.9, "oxygen_bond_angstrom": 2.377, "share_of_its_oxygens_on_Si": 0.22, "share_of_its_oxygens_on_Hf": 0.67}, "Sn": {"effective_coordination_number": 4.74, "oxygen_bond_angstrom": 2.013, "share_of_its_oxygens_on_Si": 0.12, "share_of_its_oxygens_on_Hf": 0.85}}, "Si_O_Si_bridges": 46, "oxygens_on_one_Si": 4, "O_O_bonds": 0}, "structure_from_the_learned_potentials": {"cell_angstrom": [10.5, 10.5, 29.0], "elements": "Si O Si Si Si O O O O Si O O Si O O O O O Si O O Si O O Si Si O Si O Si O O O O Si O O Si O Si O O O Si Si O Si Si Si O Si O O O Si O O O O O O O O Si O O O O O Si O O Hf O Hf O O O O O O Hf O O O Hf Hf O Hf O O Hf Hf Hf O O Hf O Hf O O Hf Hf Hf O Hf O O O Hf O O Hf Hf Hf O O O O O O Hf O O Hf O O O O O O O O O O Hf O O Hf Hf O O O O O O Sn Sn O O Na O O O O O O Sn Sn O Na Sn O Sn O", "tags": "000010011100010000011100110110011101101110000110110000111001101111001000221212122212212122222111211121122122221122122121122111222221111112111111111111111111111111111", "positions_angstrom": [[8.664, 9.329, 6.264], [10.185, 8.838, 6.203], [7.684, 6.596, 6.117], [7.259, 2.282, 8.543], [7.779, 8.625, 11.645], [2.057, 10.131, 6.185], [5.978, 1.662, 7.749], [2.652, 5.308, 11.003], [4.358, 6.667, 12.427], [2.83, 2.392, 9.105], [9.453, 3.037, 5.27], [3.985, 9.291, 7.66], [4.941, 5.082, 6.29], [10.145, 0.047, 9.776], [10.035, 4.465, 7.519], [1.264, 8.725, 8.249], [8.048, 9.364, 7.784], [1.68, 3.224, 8.316], [7.469, 8.053, 8.583], [3.594, 9.208, 12.562], [3.692, 7.361, 9.774], [2.068, 9.78, 12.194], [6.226, 5.941, 5.774], [8.746, 0.332, 5.653], [5.308, 4.354, 9.181], [3.955, 6.237, 10.936], [8.416, 2.32, 7.427], [8.977, 0.786, 10.702], [4.215, 3.19, 9.259], [5.539, 1.998, 6.203], [4.389, 0.881, 5.933], [0.434, 6.108, 12.279], [0.054, 7.995, 10.436], [7.815, 1.368, 9.737], [3.386, 0.126, 6.974], [2.438, 2.033, 10.618], [0.395, 4.82, 9.975], [2.026, 5.938, 6.137], [8.29, 10.133, 11.618], [5.019, 9.68, 11.771], [6.801, 3.73, 9.112], [6.88, 1.986, 5.28], [7.811, 8.13, 5.516], [4.512, 8.522, 8.961], [0.859, 4.606, 8.433], [9.369, 1.866, 11.827], [2.316, 2.302, 12.213], [1.22, 8.806, 6.627], [1.143, 4.914, 11.421], [5.238, 5.312, 10.489], [9.922, 4.499, 5.89], [8.8, 5.603, 5.495], [1.813, 5.718, 7.738], [5.887, 7.891, 8.443], [10.456, 7.637, 12.023], [3.603, 2.786, 13.054], [6.252, 8.662, 12.241], [4.932, 5.23, 7.894], [3.539, 5.602, 5.672], [1.981, 9.738, 10.576], [1.875, 0.792, 12.77], [0.9, 5.006, 5.374], [4.867, 9.588, 10.165], [0.703, 9.286, 9.678], [7.798, 8.014, 10.147], [8.879, 7.746, 12.479], [4.967, 3.49, 5.979], [1.839, 7.519, 5.884], [0.946, 8.731, 12.766], [8.409, 1.913, 5.856], [7.998, 6.759, 7.731], [3.024, 1.074, 8.218], [6.219, 5.248, 22.204], [7.33, 3.498, 21.914], [8.622, 1.99, 13.718], [10.052, 10.496, 21.716], [6.943, 1.094, 17.42], [7.661, 1.749, 23.728], [6.803, 3.086, 13.333], [4.852, 1.746, 23.68], [10.051, 3.491, 21.712], [3.554, 10.495, 23.303], [9.076, 6.449, 16.023], [2.082, 10.495, 21.911], [7.332, 0.0, 21.914], [3.749, 8.924, 17.499], [0.967, 1.745, 22.193], [3.446, 5.701, 19.583], [0.969, 8.745, 22.196], [2.41, 8.746, 23.725], [2.41, 1.748, 23.719], [8.806, 3.495, 23.301], [0.969, 5.244, 22.194], [0.691, 3.419, 18.69], [6.456, 1.898, 19.947], [6.061, 8.664, 20.181], [6.22, 8.75, 22.202], [0.6, 4.814, 16.995], [8.97, 8.413, 17.443], [6.0, 5.119, 19.981], [4.803, 10.498, 21.72], [5.197, 6.982, 19.467], [4.23, 3.94, 19.742], [8.806, 10.498, 23.303], [7.663, 5.246, 23.73], [3.39, 1.717, 17.329], [10.104, 1.746, 23.672], [4.853, 5.247, 23.678], [2.081, 6.995, 21.912], [6.216, 1.749, 22.203], [4.972, 3.195, 17.993], [8.277, 9.685, 19.256], [3.555, 6.994, 23.304], [3.552, 3.495, 23.303], [1.688, 7.074, 19.346], [10.049, 6.994, 21.712], [4.853, 8.745, 23.675], [2.508, 10.308, 16.622], [2.41, 5.245, 23.724], [1.32, 2.022, 17.044], [0.472, 1.713, 19.925], [8.809, 6.996, 23.304], [7.663, 8.752, 23.729], [0.855, 8.853, 20.081], [6.272, 10.429, 19.273], [9.087, 3.31, 18.16], [4.802, 6.996, 21.719], [10.104, 5.244, 23.669], [4.802, 3.496, 21.72], [2.082, 3.497, 21.907], [10.105, 8.741, 23.672], [0.06, 8.671, 15.905], [5.759, 9.336, 17.691], [4.634, 8.956, 15.39], [3.506, 8.227, 19.387], [6.265, 10.203, 15.889], [0.866, 5.158, 19.886], [7.331, 6.999, 21.919], [6.971, 2.891, 18.197], [0.833, 6.85, 16.161], [9.206, 3.57, 14.707], [7.529, 8.638, 15.952], [2.664, 2.989, 18.928], [7.497, 7.123, 18.257], [5.769, 6.319, 14.749], [7.056, 0.753, 14.403], [9.168, 4.477, 16.406], [5.292, 1.93, 13.742], [9.937, 0.857, 14.718], [4.149, 0.403, 18.551], [8.852, 6.264, 19.893], [2.311, 6.844, 14.799], [1.217, 3.538, 12.29], [4.906, 6.933, 17.457], [4.66, 1.41, 15.627], [9.997, 10.302, 17.689], [10.397, 7.234, 18.24], [0.609, 0.24, 16.116], [6.679, 6.603, 16.491], [2.246, 7.451, 17.418], [6.379, 5.2, 12.808], [10.112, 10.438, 19.669], [5.265, 0.675, 12.208], [4.122, 7.354, 14.275], [7.15, 4.555, 16.856]]}, "structure_after_r2SCAN": {"cell_angstrom": [10.5, 10.5, 29.0], "elements": "Si O Si Si Si O O O O Si O O Si O O O O O Si O O Si O O Si Si O Si O Si O O O O Si O O Si O Si O O O Si Si O Si Si Si O Si O O O Si O O O O O O O O Si O O O O O Si O O Hf O Hf O O O O O O Hf O O O Hf Hf O Hf O O Hf Hf Hf O O Hf O Hf O O Hf Hf Hf O Hf O O O Hf O O Hf Hf Hf O O O O O O Hf O O Hf O O O O O O O O O O Hf O O Hf Hf O O O O O O Sn Sn O O Na O O O O O O Sn Sn O Na Sn O Sn O", "tags": "000010011100010000011100110110011101101110000110110000111001101111001000221212122212212122222111211121122122221122122121122111222221111112111111111111111111111111111", "positions_angstrom": [[8.664, 9.329, 6.264], [10.185, 8.838, 6.203], [7.684, 6.596, 6.117], [7.259, 2.282, 8.543], [7.858, 8.754, 11.627], [2.057, 10.131, 6.185], [5.978, 1.662, 7.749], [2.684, 5.37, 11.055], [4.52, 6.878, 12.226], [2.829, 2.395, 9.098], [9.453, 3.037, 5.27], [3.985, 9.291, 7.66], [4.941, 5.082, 6.29], [10.19, 0.102, 9.578], [10.035, 4.465, 7.519], [1.264, 8.725, 8.249], [8.048, 9.364, 7.784], [1.68, 3.224, 8.316], [7.469, 8.053, 8.583], [3.655, 9.345, 12.495], [3.649, 7.355, 9.683], [2.125, 9.872, 12.155], [6.226, 5.941, 5.774], [8.746, 0.332, 5.653], [5.313, 4.338, 9.164], [3.982, 6.277, 10.863], [8.416, 2.32, 7.427], [9.073, 0.837, 10.54], [4.224, 3.176, 9.248], [5.539, 1.998, 6.203], [4.389, 0.881, 5.933], [0.443, 6.188, 12.266], [0.059, 8.083, 10.432], [7.781, 1.312, 9.696], [3.386, 0.126, 6.974], [2.411, 2.078, 10.606], [0.432, 4.862, 9.977], [2.026, 5.938, 6.137], [8.515, 10.208, 11.564], [5.06, 9.808, 11.701], [6.815, 3.733, 9.103], [6.88, 1.986, 5.28], [7.811, 8.13, 5.516], [4.512, 8.522, 8.961], [0.859, 4.606, 8.433], [9.527, 2.007, 11.529], [2.344, 2.389, 12.192], [1.22, 8.806, 6.627], [1.165, 4.983, 11.432], [5.244, 5.315, 10.446], [9.922, 4.499, 5.89], [8.8, 5.603, 5.495], [1.813, 5.718, 7.738], [5.887, 7.891, 8.443], [10.49, 7.728, 12.016], [3.66, 2.918, 12.95], [6.35, 8.906, 12.238], [4.932, 5.23, 7.894], [3.539, 5.602, 5.672], [1.99, 9.831, 10.542], [1.935, 0.874, 12.775], [0.9, 5.006, 5.374], [4.89, 9.593, 10.12], [0.73, 9.339, 9.645], [7.793, 8.076, 10.153], [8.914, 7.835, 12.474], [4.967, 3.49, 5.979], [1.839, 7.519, 5.884], [1.011, 8.812, 12.724], [8.409, 1.913, 5.856], [7.998, 6.759, 7.731], [3.024, 1.074, 8.218], [6.384, 5.378, 21.788], [7.496, 3.628, 21.497], [8.749, 2.136, 13.399], [10.217, 10.626, 21.3], [7.147, 1.224, 17.049], [7.826, 1.879, 23.311], [6.927, 3.249, 12.967], [5.017, 1.876, 23.263], [10.216, 3.621, 21.296], [3.72, 10.625, 22.886], [9.193, 6.566, 15.675], [2.248, 10.625, 21.494], [7.497, 0.13, 21.498], [3.919, 9.093, 17.138], [1.132, 1.875, 21.777], [3.642, 5.828, 19.152], [1.134, 8.875, 21.779], [2.575, 8.876, 23.309], [2.575, 1.878, 23.302], [8.972, 3.625, 22.884], [1.134, 5.374, 21.778], [0.876, 3.546, 18.289], [6.602, 2.034, 19.56], [6.248, 8.794, 19.773], [6.385, 8.88, 21.786], [0.758, 4.935, 16.599], [9.163, 8.56, 17.096], [6.19, 5.227, 19.559], [4.968, 10.628, 21.303], [5.415, 7.108, 19.044], [4.413, 4.07, 19.328], [8.971, 10.628, 22.886], [7.828, 5.376, 23.314], [3.557, 1.86, 16.948], [10.269, 1.876, 23.256], [5.018, 5.377, 23.262], [2.246, 7.125, 21.496], [6.381, 1.879, 21.787], [5.147, 3.321, 17.578], [8.472, 9.828, 18.843], [3.72, 7.124, 22.888], [3.718, 3.625, 22.886], [1.903, 7.198, 18.965], [10.215, 7.124, 21.296], [5.018, 8.875, 23.259], [2.678, 10.452, 16.206], [2.575, 5.375, 23.308], [1.481, 2.159, 16.635], [0.647, 1.846, 19.519], [8.974, 7.126, 22.887], [7.828, 8.882, 23.313], [1.048, 8.99, 19.665], [6.466, 10.557, 18.898], [9.26, 3.436, 17.788], [4.967, 7.126, 21.303], [10.27, 5.374, 23.252], [4.967, 3.626, 21.304], [2.247, 3.627, 21.491], [10.27, 8.871, 23.255], [0.226, 8.781, 15.531], [5.928, 9.483, 17.33], [4.809, 9.088, 15.068], [3.712, 8.344, 19.002], [6.456, 10.331, 15.538], [1.054, 5.283, 19.478], [7.496, 7.129, 21.503], [7.142, 3.012, 17.831], [1.002, 6.962, 15.827], [9.339, 3.736, 14.332], [7.738, 8.801, 15.616], [2.839, 3.122, 18.532], [7.679, 7.257, 17.927], [6.024, 6.44, 14.414], [7.192, 0.927, 14.055], [9.329, 4.594, 16.048], [5.432, 2.118, 13.463], [10.024, 0.987, 14.408], [4.298, 0.534, 18.159], [9.092, 6.274, 19.467], [2.506, 6.86, 14.494], [1.237, 3.611, 12.303], [5.115, 7.067, 17.031], [4.85, 1.53, 15.311], [10.226, 10.414, 17.309], [10.592, 7.335, 17.847], [0.79, 0.366, 15.714], [6.943, 6.721, 16.136], [2.434, 7.603, 17.036], [6.658, 5.401, 12.478], [10.313, 10.567, 19.27], [5.259, 0.85, 11.964], [4.324, 7.406, 14.107], [7.326, 4.675, 16.496]]}, "run_times": ["melt and quench of 2 cells with the learned potential PET-MAD, 64 runs (165 atoms): 2,116 to 9,102 s each on 4 vCPUs (AMD EPYC, Intel Xeon).", "r²SCAN relaxation, 128 runs (165 atoms): 138 to 1,027 s each on 16 vCPUs (AMD EPYC, Intel Xeon).", "HSE06 single point, 4 runs (165 atoms): 750 to 912 s each on 16 vCPUs (Intel Xeon)."]}